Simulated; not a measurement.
{"formula": "CuC10N2H6Br6", "space_group": "P-1", "property": "Bader charges", "method": {"name": "r²SCAN+rVV10, with Bader's analysis of the density", "program": "our DFT code", "known_error": "In our tests on over 100 crystals, our DFT code's and VASP's mean charges of an element differed by 0.01 e in the median, and by about 0.3 e at most, in perchlorates, where our DFT code's match a calculation with all the electrons."}, "notes": ["Sites are numbered by element in the order of the structure's list, and are given only where an element's atoms differ by 0.05 e or more.", "A Bader charge is not an oxidation state: in a salt it's usually smaller, and in an alloy it also counts how the atoms share the space.", "Our own script averages the atoms' charges, and gives any maximum of the density on a bond between two like atoms of a non-metal or metalloid to those atoms.", "The remaining notes are on the crystal's structure and ground state.", "r²SCAN binds monovalent Cu in halides too weakly against divalent Cu and the metal, by 0.3 to 0.5 eV for each Cu atom in our tests against measurement. So it makes the real CuCl, CuBr and CuI unstable, and halides with less Cu too stable.", "Without a U, the gap in r²SCAN+rVV10 of a compound with moments on an open d shell can be several times too narrow.", "r²SCAN+rVV10 can choose the wrong magnetic order, or give one to a crystal that really has none."], "caution": "The crystal's structure or ground state is in some doubt; see the notes after the results.", "values": {"mean_charges_e": {"Cu": 0.94, "C": 0.22, "N": -1.32, "H": 0.12, "Br": -0.2}, "charges_of_unlike_sites_e": {"C1": 0.05, "C2": 0.51, "C3": 0.03, "C4": 0.57, "C5": -0.07, "Br1": -0.56, "Br2": -0.02, "Br3": -0.02}, "mean_basin_volumes_Å3": {"Cu": 12.3, "C": 9.9, "N": 11.8, "H": 6.2, "Br": 35.9}}, "structure": {"cell": {"a": 6.276, "b": 7.977, "c": 8.437, "alpha": 105.92, "beta": 94.64, "gamma": 103.35}, "sites": [["Cu", "1a", 0, 0, 0], ["C", "2i", 0.0617, 0.8048, 0.408], ["C", "2i", 0.0946, 0.89, 0.2861], ["C", "2i", 0.1469, 0.306, 0.5994], ["C", "2i", 0.2691, 0.2314, 0.8421], ["C", "2i", 0.3132, 0.3235, 0.7265], ["N", "2i", 0.0655, 0.1275, 0.8353], ["H", "2i", 0.1781, 0.3753, 0.5064], ["H", "2i", 0.1945, 0.8238, 0.5065], ["H", "2i", 0.3954, 0.2391, 0.9412], ["Br", "2i", 0.1307, 0.7502, 0.8339], ["Br", "2i", 0.3733, 0.0405, 0.2816], ["Br", "2i", 0.3977, 0.5298, 0.2536]], "relaxed_in": "r²SCAN+rVV10", "starting_structure": "a measured one from the Crystallography Open Database"}, "ground_state": {"method": "r²SCAN+rVV10", "program": "our DFT code", "energy_above_hull_meV_per_atom": 269, "magnetic_order": "ferromagnetic", "kind_of_order_is_decided_in_this_method": false}, "notes_on_the_results": {"notes": ["The remaining notes are on the crystal's structure and ground state.", "The magnetic order is undecided, since the lowest states are too close to rank with confidence."]}, "run_times": {"this_property": ["Our DFT code, r²SCAN+rVV10 single point with Bader charges (25 atoms, 120 k-points, spin-polarised): 47 s on 16 vCPUs (AMD EPYC)."]}}